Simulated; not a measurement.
{"formula": "YPd2Si2", "space_group": "I4/mmm", "property": "orbital make-up of the electronic states", "method": {"name": "r²SCAN, with Löwdin's projections of the states", "program": "our DFT code", "known_error": "In our tests on 61 crystals, our DFT code and VASP agreed within 0.05 eV on a centre and 1 point on a share nine times in ten, but another choice of orbitals often changes a share by 10 to 60% of itself, and typically moves a centre by 0.1 eV, or by 0.3 for an early metal's d and 0.7 for a metal's p."}, "notes": ["Our DFT code projects the states on free atoms' orbitals, made orthogonal by Löwdin's method, and our own script averages over energy, so counts and shares are approximate.", "A shell's centre is the mean energy of the middle 80% of its filled states, over all its element's atoms, and its marks are the means around their 10% and 90% points. Its count includes its share of the bonds, so a formally empty shell has one too.", "Energies are from the Fermi level, and states are counted down to −12 eV, or −17 for Y 4d and Si 3p. A shell may have gaps between its marks, so its centre is a mean and needn't be a level. Weight in a distant band can pull a mark far out, and the centre too.", "Densities of states are of both spins, and are converged to about 5%, except beside narrow peaks and in dips. Those at the Fermi level are averaged over about 0.1 eV, so beside a steep edge they take in its tail.", "The rest of the states lies in shells that aren't named, such as most elements' outer s, or in no orbital, as between the atoms. Most metals' empty p shells aren't projected on, so their neighbours' counts and shares take in part of that weight.", "The d shell of Y is wide enough to take in part of the neighbours' states, so its weight in the filled states and at the Fermi level can be too high."], "structure": {"cell": {"a": 4.137, "c": 9.916}, "sites": [["Y", "2a", 0, 0, 0], ["Pd", "4d", 0, 0.5, 0.25], ["Si", "4e", 0, 0, 0.3827]], "relaxed_in": "r²SCAN", "starting_structure": "a calculated one from the Materials Project"}, "values": {"filled_shells": {"Y 4d": {"electrons_per_atom": 2.1, "centre_eV": -2.62, "lower_mark_eV": -7.7, "upper_mark_eV": -0.3}, "Pd 4d": {"electrons_per_atom": 9.3, "centre_eV": -3.96, "lower_mark_eV": -5.7, "upper_mark_eV": -2.0}, "Si 3p": {"electrons_per_atom": 3.0, "centre_eV": -3.68, "lower_mark_eV": -6.7, "upper_mark_eV": -0.7}}, "states_at_the_fermi_level_per_eV_per_atom": 0.42, "mean_states_per_eV_per_atom_in_ranges_from_the_fermi_level": {"−1.5 to 0 eV": 0.52, "−0.3 to 0 eV": 0.55, "0 to 0.3 eV": 0.38, "0 to 1.5 eV": 0.31}, "shares_at_the_fermi_level_percent": {"Si 3p": 30, "Pd 4d": 29, "Y 4d": 28, "the rest": 13}, "states_at_the_fermi_level_per_eV_per_atom_of_its_element": {"Y 4d": 0.59, "Pd 4d": 0.31, "Si 3p": 0.32}}, "ground_state": {"method": "r²SCAN", "program": "our DFT code", "energy_above_hull_meV_per_atom": 0, "magnetic_order": "none"}, "notes_on_the_results": {"notes": ["Within 1.5 eV of the Fermi level the density of states, per eV and atom and averaged over about 0.1 eV, is highest (0.64) at −0.80 eV. It stays above half of that from −2.03 to +0.62 eV. Within 1.5 eV of the Fermi level it is lowest (0.20) at the upper end of that range."]}, "run_times": {"this_property": ["Our DFT code, r²SCAN single point with density of states (5 atoms, 9×9×9 k-mesh, 17×17×17 k-mesh for the density of states): 39 s on 4 vCPUs (AMD EPYC)."]}}